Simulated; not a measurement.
{"material": "rutile TiO₂ with 2 Lu for Ti and 1 O vacancy in 8 formula units, in the lowest arrangement found, stress-free", "wanted": "its energy against competing phases", "series": ["rutile TiO₂ with 2 M for Ti and 1 O vacancy in 8 formula units, in the lowest arrangement found, stress-free: M changes", "rutile TiO₂ with n times 2 Lu for Ti and 1 O vacancy, in the lowest arrangement found, stress-free: the share changes"], "method": "Plane-wave PAW DFT in VASP 6.6.1 (a patched build, r10 and r13), at 0 K and without spin, in a neutral periodic cell, Ti₆Lu₂O₁₅. It has a cutoff of 600 eV, mostly the GW potentials, a correction for Pulay stress, and 16 k-points, moved a quarter of a step off Γ. The 4f shell of Lu is held in the core. The learned potential PET-MAD relaxed all 16 distinct arrangements of the added and missing atoms. It then searched for distortions from 190 shaken starts, and PBEsol relaxed its lowest minimum. The arrangements had two searches, of which the second and longer favoured symmetric ones, and replaced the first only if PBEsol put it 3 meV per formula unit lower. As the cell repeats, its added Lu atoms form endless sheets of sites under 4.7 Å apart. Each functional relaxed the atoms and the lattice itself, and went on downhill wherever a vibration at Γ was unstable, alone or with a strain, whose stiffness was taken from the learned potential. So only distortions with this cell's period were tried. Each other phase has its own search and relaxations, in a cell and on a k-mesh of its own. The α-PbO₂-type and brookite cells had no test of their vibrations in DFT. For the α-PbO₂-type cell, each functional relaxed PBEsol's lowest form and at least one other, which PBEsol put within 20 meV per formula unit of its lowest, or within 5 meV for each 1% less volume, and which was over 2% denser or the first search's lowest. Each kept its own lowest that was still that phase. In r²SCAN+rVV10 the kept form came from a start that PBEsol had put higher. The other functionals then relaxed each such form too, and took it if it was lower and still that phase. Since the functionals then had different forms of the α-PbO₂-type cell, r²SCAN+rVV10 relaxed another functional's form too. That gave no minimum of this phase over 0.5 meV per formula unit below the one that each functional already had, which may be such a form itself. HSE06's energies are for the r²SCAN+rVV10 structures, as PBEsol's on a fine k-mesh plus the hybrid's change from it on a coarse one. For the α-PbO₂-type cell it has the lower of two: on the form that r²SCAN+rVV10 kept, and on that functional's relaxation of the one that PBEsol had chosen.", "definitions": "A formula unit is that of the undoped host, TiO₂, with its share of any added or missing atoms. Energies have no zero-point or thermal part, and no surfaces. A cell's framework is the bonds of the cations on Ti's sites, up to 1.3 times each one's mean length. The cell counts as its phase while it keeps most of the ideal framework's bonds, gains few others, and keeps roughly its shape, so it may be tilted, distorted, or rebuilt around a dopant. Coordinations are Hoppe's effective ones.", "known_errors": ["Against measurements, where the first method is judged by marks that were set beforehand.", "The enthalpy from undoped rutile to anatase, brookite and α-PbO₂-type TiO₂, in r²SCAN+rVV10, PBEsol, the LDA and HSE06: 3 changes are off by 169%, 287%, 240% and 305% of their mean size (mark 50%); the sign is right in 0, 0, 0 and 0 of 3 (mark 100%). That misses.", "Every method here puts undoped anatase, brookite and α-PbO₂-type TiO₂ below rutile, though all three are measured to lie above it.", "In four cases, finer k-meshes moved these energies by up to 1.5 meV per formula unit (6% of that difference), and HSE06's by up to 4 meV (1% of that one).", "A doped cell is one arrangement, and not an average over them. So the arrangement, and the cell's shape, can decide the sign of a change, and of a trend with the share.", "The learned potential slightly favours polar forms. Of the first 135 cells that were searched again from another seed, two ended lower, by 1 and 4 meV per formula unit. "], "doubts": ["Some of these results are doubtful; see the notes after them."], "each_phase_in_r²SCAN+rVV10": {"rutile": {"space_group": "Imm2", "a_b_c_A": [4.694, 4.694, 3.106], "volume_per_formula_unit_A3": 34.1, "mean_bond_A_and_coordination": {"Ti": [1.909, 5.0], "Lu": [2.177, 6.0]}, "framework's_bonds": {"ideal": 45, "lost": 0, "new": 0}, "largest_shift_from_an_ideal_site_A": 0.43, "HSE06_gap_eV": 4.09}, "anatase": {"space_group": "P1", "a_b_c_A": [3.709, 3.528, 10.522], "volume_per_formula_unit_A3": 34.28, "mean_bond_A_and_coordination": {"Ti": [1.899, 4.9], "Lu": [2.199, 6.4]}, "framework's_bonds": {"ideal": 45, "lost": 2, "new": 2}, "largest_shift_from_an_ideal_site_A": 1.59, "HSE06_gap_eV": 4.54}, "α-PbO₂-type": {"space_group": "P1", "a_b_c_A": [4.686, 5.325, 5.043], "volume_per_formula_unit_A3": 31.37, "mean_bond_A_and_coordination": {"Ti": [1.929, 5.3], "Lu": [2.236, 6.7]}, "framework's_bonds": {"ideal": 45, "lost": 0, "new": 4}, "largest_shift_from_an_ideal_site_A": 0.89, "HSE06_gap_eV": 4.42}, "brookite": {"space_group": "P-1", "a_b_c_A": [10.089, 5.202, 5.059], "volume_per_formula_unit_A3": 32.86, "mean_bond_A_and_coordination": {"Ti": [1.915, 5.1], "Lu": [2.226, 6.8]}, "framework's_bonds": {"ideal": 45, "lost": 1, "new": 4}, "largest_shift_from_an_ideal_site_A": 1.11, "HSE06_gap_eV": 4.24}}, "notes_on_the_results": {"doubts": ["From some starts the learned potential relaxed the anatase cell into another structure, which it put about 153 meV per formula unit lower, so that cell is probably only metastable.", "The anatase cell may be better seen as another phase, since in r²SCAN+rVV10 1 of its Ti's octahedra has twisted into a trigonal prism.", "The anatase cell is partly rebuilt, since its framework has 2 bonds that the ideal phase lacks.", "The α-PbO₂-type cell ends in another form in r²SCAN+rVV10 than in PBEsol and the LDA, so their values are for different structures, in which some distances differ by about 1.4 Å or more, even at one volume.", "From some starts the learned potential relaxed the α-PbO₂-type cell into another structure, which it put about 98 meV per formula unit lower, so that cell is probably only metastable.", "The α-PbO₂-type cell may be better seen as another phase, since in PBEsol and the LDA 1 of its Ti's octahedra has twisted into a trigonal prism.", "The α-PbO₂-type cell is partly rebuilt, since in r²SCAN+rVV10 its framework has 4 bonds that the ideal phase lacks.", "The α-PbO₂-type cell is partly rebuilt, since in PBEsol and the LDA its framework has 7 bonds that the ideal phase lacks.", "The α-PbO₂-type cell is at the edge of what counts as that phase, since in PBEsol and the LDA its bonds or its shape have changed by more than the search itself allowed.", "The functionals end in different forms of the α-PbO₂-type cell, whose framework's bonds number 49 in r²SCAN+rVV10, 51 in PBEsol and 52 in the LDA.", "The brookite cell is partly rebuilt, since its framework has 4 bonds that the ideal phase lacks."]}, "run_times": ["a search with the learned potential PET-MAD, 4 runs (23 atoms): 97 to 162 s each on 16 vCPUs (AMD EPYC, Intel Xeon).", "a search with the learned potential PET-MAD, 4 runs (23 atoms): 162 to 232 s each on 32 vCPUs (AMD EPYC, Intel Xeon).", "PBEsol relaxation in VASP, 15 runs (23 atoms): 57 to 694 s each on 16 vCPUs (AMD EPYC, Intel Xeon).", "PBEsol forces on displaced atoms in VASP, 9 runs (23 atoms): 672 to 1,697 s each on 16 vCPUs (AMD EPYC).", "r²SCAN+rVV10 relaxation in VASP, 7 runs (23 atoms): 374 to 1,292 s each on 16 vCPUs (AMD EPYC, Intel Xeon).", "PBEsol permittivity and Born charges by perturbation theory in VASP, 3 runs (23 atoms): 613 to 1,510 s each on 16 vCPUs (AMD EPYC, Intel Xeon).", "r²SCAN+rVV10 forces on displaced atoms in VASP, 8 runs (23 atoms): 575 to 1,791 s each on 16 vCPUs (AMD EPYC, Intel Xeon).", "LDA relaxation in VASP, 6 runs (23 atoms): 54 to 433 s each on 16 vCPUs (AMD EPYC, Intel Xeon).", "LDA forces on displaced atoms in VASP, 4 runs (23 atoms): 101 to 1,201 s each on 16 vCPUs (AMD EPYC, Intel Xeon).", "r²SCAN+rVV10 relaxation under constant forces in VASP (23 atoms): 908 s on 16 vCPUs (AMD EPYC).", "r²SCAN+rVV10 levels on a fine mesh in VASP (23 atoms): 561 s on 16 vCPUs (AMD EPYC).", "PBEsol relaxation under constant forces in VASP (23 atoms): 224 s on 16 vCPUs (Intel Xeon).", "PBEsol levels on a fine mesh in VASP, 6 runs (23 atoms): 196 to 431 s each on 16 vCPUs (AMD EPYC, Intel Xeon).", "LDA permittivity and Born charges by perturbation theory in VASP (23 atoms): 1,272 s on 16 vCPUs (AMD EPYC).", "LDA relaxation under constant forces in VASP (23 atoms): 254 s on 16 vCPUs (AMD EPYC).", "LDA levels on a fine mesh in VASP (23 atoms): 189 s on 16 vCPUs (Intel Xeon).", "HSE06 single point in VASP, 5 runs (23 atoms): 469 to 827 s each on 32 vCPUs (AMD EPYC, Intel Xeon).", "dielectric-dependent hybrid single point in VASP (23 atoms): 587 s on 32 vCPUs (AMD EPYC).", "a relaxation with the learned potential PET-MAD, 2 runs (23 atoms): 38 to 39 s each on 8 vCPUs (Intel Xeon)."]}